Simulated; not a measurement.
{"formula": "HfPtAl2", "space_group": "Cmcm", "property": "plasma frequency and Fermi velocity", "method": {"name": "r²SCAN", "program": "The DFT code and BoltzTraP2 26.3.1", "known_error": "In our tests on 28 metals, its plasma frequencies missed the measured ones by 13% in the median and were mostly too high, most of all in the magnets Fe and FeSn, at 1.7 and 2.6 times the measured."}, "notes": ["BoltzTraP2 interpolated the bands from 684 irreducible k-points. The sums over the Fermi surface are at 300 K, without spin–orbit coupling. The plasma frequency is Drude's, unscreened. All electrons are taken to have one mean free path λ, which isn't calculated. Correlations that make electrons heavier are left out."], "values": {"plasma_frequency_eV": 4.11, "rms_fermi_velocity_1e5_m_per_s": 5.92, "resistivity_times_mean_free_path_1e-16_ohm_m2": 18.2, "lowest_plasma_frequency_eV": 3.84, "highest_plasma_frequency_eV": 4.4, "resistivity_times_mean_free_path_along_best_axis_1e-16_ohm_m2": 15.8, "resistivity_times_mean_free_path_along_worst_axis_1e-16_ohm_m2": 19.8}, "structure": {"cell": {"a": 4.183, "b": 9.767, "c": 6.591}, "sites": [["Hf", "4c", 0, 0.0698, 0.25], ["Pt", "4c", 0, 0.7893, 0.25], ["Al", "8f", 0, 0.3672, 0.0498]], "relaxed_in": "r²SCAN", "starting_structure": "a calculated one from the Alexandria database"}, "ground_state": {"method": "r²SCAN", "program": "dft", "energy_above_hull_meV_per_atom": 49, "magnetic_order": "none"}, "notes_on_the_results": {"notes": ["The plasma frequency is 4.40 eV along b, 4.08 along a and 3.84 along c, with a root mean square of 4.11. On their own k-mesh, these sums have 0.31 states per eV and atom at the Fermi level.", "The resistivity times λ is 15.8 × 10⁻¹⁶ Ω m² along b, 19.7 along a and 19.8 along c, with a harmonic mean of 18.2."]}, "run_times": {"this_property": ["r²SCAN single point with band energies (8 atoms, 320 k-points, bands at 108 k-points): 18 s on 4 vCPUs (Intel Xeon).", "r²SCAN single point with band energies, 4 runs (8 atoms, 320 k-points): from 7 s (bands at 264 k-points) to 15 s (bands at 320 k-points) on 16 vCPUs (AMD EPYC), summing to 50 s.", "BoltzTraP2, band interpolation and Boltzmann transport, 3 runs (8 atoms, 4 bands): from 6 s (108 irreducible k-points) to 9 s (684 irreducible k-points) on 4 vCPUs (AMD EPYC), summing to 21 s.", "Together these used 16 vCPU-minutes."]}}